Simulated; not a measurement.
{"property": "binding of a point defect to a dislocation", "host": "GaP", "host_structure": "zinc-blende", "dislocation": "perfect screw dislocation", "burgers_vector": "1/2⟨110⟩, 3.86 Å long", "line": "⟨110⟩", "form": "glide set, reconstructed with a double period, which in r²SCAN lies 0.04 eV/Å above the lowest form found", "defect": "C in place of Ga", "series": ["Substitutes for Ga, and its vacancy, at the perfect screw dislocation (glide set) in GaP, by defect", "C in place of Ga at the dislocations of GaP, by dislocation"], "definition": "The defect's energy in the perfect crystal less that at its best place found at the core, each over the same cell without it, so that a positive value means attraction. The defect is defined by the atoms added and removed, and may take any shape. The main value has the Fermi level at the middle of each method's own gap, and on each side the charge that HSE06 makes stable there, among those found. The cores' own bands keep their filling. The guest has left its site and is bonded to Ga, as when it changes places with a neighbour, but only in the perfect crystal. No start had the guest and that neighbour far apart, which may be lower still.", "cell": "A periodic cell of 576 atoms, 15.4 Å long along the line, has two straight dislocations of opposite sign. Each lies 19 Å from the nearest other, and the cell was strained to cancel its mean stress, except along the line. They were begun undissociated, and the cell is too small for widely split partials. One dislocation takes the defect.", "method": "Plane-wave PAW DFT in our DFT code, at 0 K, with no vibrations or spin–orbit coupling. Every run has a cutoff of 330 eV (the middle of its fade, and below the program's default for many elements) and Gaussian smearing of 0.01 eV. r²SCAN relaxed the structures, at its own lattice. The values in HSE06 and a dielectric-dependent r²SCAN hybrid (10.7% exact exchange, which is 1/ε∞ in r²SCAN) are single points on those. Each supercell's energy follows our DFT code's search for lower electronic states, magnetic ones included. The reference is a perfect supercell of 576 atoms with the same length along the line. Forces are under 0.02 eV/Å, at the k-point (¼, ¼, ¼). Charged cells have Kumagai and Oba's correction, with r²SCAN's static permittivity (a mean of 11.4), and the two cells are aligned by the potential at the atoms farthest from the cores. A charge counts only where our own test finds its carriers bound to the defect, and not spread through the cell or along a core. A carrier that only a hybrid's own relaxation would trap is missed.", "search": "At the core the learned potential PET-MAD made 63 relaxations, from unlike sites and from random leaps. At each charge of the main search another learned potential relaxed 43 starts. DFT relaxed 46 structures: the lowest of those and some sites picked for their strain or bonding, and at other charges its own lowest and some with a bond opened, and some in which the guest had changed places with a neighbour, on selected bonds only. The perfect crystal was searched likewise, with 12 in DFT, some from such a change of places.", "known_errors": "This kind of calculation missed its small check against measurements. In Si, r²SCAN binds neutral O 44% and neutral B 90% more strongly than measured, and neutral Au 53% more weakly, though measurements average over sites. A weaker check of sites, mostly against images of nitride alloys, passed with 9 of 10: in eight cases in GaN, AlN and diamond (four from one experiment) r²SCAN puts the solute on the observed side of the core, as its size alone would, and in GaN it picks the dislocation that gathers more Al, but not the one that gathers more Mg. Binding energies in other hosts, and the charge levels, are unchecked. In 15 repeats, a cell with 1.8 times the atoms changed r²SCAN's binding by 0.025 eV (3%) on average, and by up to 0.08 eV (20%) for a charged dopant in GaAs. In 5, a longer line changed it by 0.016 eV (1%) on average. In 29 random cases, two searches from different seeds, one twice as wide and neither with exchanges of atoms, gave main values within 0.05 eV in 25. For a vacancy and an interstitial in SiC they differed by 0.6 and 0.7 eV (19 and 66%). In 6 cases the energy at some charge differed by over 0.1 eV, so the other charges and the levels are less sure. On 67 bindings in 14 semiconductors, r²SCAN in VASP differed by 0.024 eV (2%) on average, and at most by 0.18 eV (43%), for Cu in InP. That leaves out five in which VASP ended in another spin state, and those in which it gave no value. In 58 tests of r²SCAN, PBEsol and RPBE on small cells, these settings gave forces within 0.5% of those at 600 eV with the default cores.", "charge": {"at_the_core": -1, "in_the_perfect_crystal": 1}, "binding_energy_eV": {"r²SCAN": 1.61, "HSE06": 1.4, "dielectric-dependent r²SCAN hybrid": 1.58}, "agreement": "All find attraction. They span 0.21 eV, or 14% of their mean size.", "by_charge": {"+1": {"r²SCAN at the core": "3 P at 1.76–1.86 Å, 0.0 μB", "r²SCAN in the perfect crystal": "1 P + 3 Ga at 1.82–2.14 Å, 0.0 μB", "binding_eV": {"r²SCAN": 1.28, "HSE06": 1.29}}, "0": {"r²SCAN at the core": "3 P at 1.76–1.86 Å, 1.0 μB", "r²SCAN in the perfect crystal": "1 P + 3 Ga at 1.83–2.12 Å, 1.0 μB", "binding_eV": {"r²SCAN": 1.42}}, "−1": {"r²SCAN at the core": "3 P at 1.75–1.84 Å, 0.0 μB", "r²SCAN in the perfect crystal": "3 P at 1.82–1.83 Å, 0.0 μB", "binding_eV": {"r²SCAN": 2.07, "HSE06": 2.09}}, "−2": {"r²SCAN at the core": "3 P + 1 Ga at 1.91–2.22 Å, 1.0 μB, but not stable while the clean core is neutral, so the core itself may hold these carriers", "r²SCAN in the perfect crystal": "not calculated"}, "−3": {"r²SCAN at the core": "leaves electrons in a band", "r²SCAN in the perfect crystal": "not calculated"}}, "charge_levels": {"about": "Transitions between the charges that count, in eV above the perfect crystal's valence edge, so with no shallow, hydrogen-like ones. HSE06 has only the charges that r²SCAN makes stable, or nearly so, in or near its gap, at the core or in the crystal. The core's are given only within the window in which the clean core stays neutral, as judged by the clean array's bands and by opening a bond to trap two carriers. Here it's narrowed by a deeper trap, which separate runs found by relaxing a guest's charged form without the guest.", "r²SCAN": {"crystal's_gap": 1.85, "in_the_perfect_crystal": {"+1/0": 1.11, "0/−1": 1.2}, "window": [0.16, 1.29], "at_the_core": {"+1/−1": 0.76}, "binding_eV_with_the_Fermi_level_at_the_window's_ends": [1.28, 2.07]}, "HSE06": {"crystal's_gap": 2.23, "in_the_perfect_crystal": {"+1/−1": 1.46}, "window": [0.4, 1.68], "at_the_core": {"+1/−1": 1.06}, "binding_eV_with_the_Fermi_level_at_the_window's_ends": [1.29, 2.09]}}, "by_place": {"about": "r²SCAN's binding at each unlike place that it relaxed, with the charge +1 there and in the perfect crystal. In the crystal the guest has changed places with a neighbour, so a place where it has kept its site is omitted, unless that is the best. Where the guest has left its site, x and y are its own, and the volume is that site's.", "columns": ["x from the core's middle (Å)", "y", "the clean site's volume (% over the crystal's)", "nearest atoms", "binding (eV)"], "rows": [[-1.2, 0.8, 8.3, "3 P at 1.76–1.86 Å", 1.28], [-3.0, 0.0, 8.1, "1 P + 3 Ga at 1.83–2.14 Å", 1.09], [-1.0, 2.9, 8.3, "1 P + 3 Ga at 1.83–2.13 Å", 1.08], [0.4, -0.3, 8.3, "2 P + 2 Ga at 1.83–2.27 Å", 1.02], [3.8, -0.2, -0.3, "1 P + 3 Ga at 1.78–2.17 Å", 0.45], [3.8, -0.2, 6.1, "1 P + 3 Ga at 1.81–2.14 Å", 0.07]]}, "structures_in_r²SCAN": {"about": "Of the main states. Atoms are given in Å from the guest, with z along the line, and at the core y normal to {111}. The crystal's nearest neighbours are 2.36 Å apart. A Löwdin charge depends on its basis, and suits only a comparison of the two places.", "clean_core": {"period_ang": 7.71, "in_7.71_ang_of_line": {"rings_of_3_4_5_or_7_atoms": {"5": 4, "7": 8}, "atoms_without_their_four_usual_neighbours": {"Ga bonded to 1 Ga and 3 P": 2, "P bonded to 3 Ga and 1 P": 2}}, "shortest_and_longest_bonds_ang": {"Ga–P": [2.3, 2.52], "P–P": [2.3, 2.3], "Ga–Ga": [2.62, 2.62]}, "least_and_greatest_bond_angle_deg": [91, 127]}, "at_the_core": {"ang_from_the_core's_middle": 1.4, "clean_site's_Voronoi_volume_percent_over_the_crystal's": 8.3, "clean_site's_neighbours": {"Ga": 1, "P": 3}, "electron's_potential_energy_at_the_clean_site_over_the_far_atoms'_eV": 0.25, "nearest_atoms": "3 P at 1.75–1.84 Å", "ang_off_its_site": 0.76, "host_atoms_that_moved_over_0.3_bonds": 2, "Lowdin_charge_e": -0.71, "moment_added_to_the_cell_muB": 0.0, "charge_correction_eV": 0.06, "atoms": ["C 0.00 0.00 0.00", "P 1.35 -0.98 0.54", "P -1.67 -0.78 0.12", "P 0.14 1.80 -0.40", "Ga -0.95 2.88 1.47", "Ga -2.94 -0.15 -1.87", "P 1.60 -1.12 3.01", "Ga 1.47 -3.30 -0.48", "Ga -3.06 -0.16 1.98", "Ga 3.64 -0.23 0.37", "Ga -1.76 -3.20 0.69", "Ga 2.37 2.73 -0.96", "Ga -0.88 2.74 -2.41", "P 1.59 -1.35 -3.17", "P 0.14 2.16 3.40", "P 3.58 2.09 0.90"]}, "in_the_perfect_crystal": {"nearest_atoms": "1 P + 3 Ga at 1.82–2.14 Å", "ang_off_its_site": 2.14, "host_atoms_that_moved_over_0.3_bonds": 1, "Lowdin_charge_e": -0.74, "moment_added_to_the_cell_muB": 0.0, "charge_correction_eV": 0.07, "shape": "The guest has left its site and is bonded to Ga, as when it changes places with a neighbour.", "atoms": ["C 0.00 0.00 0.00", "P 0.00 -1.81 0.00", "Ga 1.96 0.84 0.00", "Ga -0.98 0.84 -1.70", "Ga -0.98 0.84 1.70", "P -2.07 -2.80 0.00", "P 1.04 -2.80 1.80", "P 1.04 -2.80 -1.80", "P -3.28 0.24 -1.90", "P 3.28 0.24 -1.90", "P -3.28 0.24 1.90", "P 3.28 0.24 1.90", "P 0.00 0.24 -3.80", "P 0.00 0.24 3.80", "P -1.08 3.25 1.88", "P -1.08 3.25 -1.88", "P 2.17 3.25 0.00"]}}, "run_times": ["r²SCAN relaxation of the host alone in the dipole's cell, with a search for lower electronic states, in our DFT code (576 atoms): 46 s on one H200.", "a search of a defect's sites and shapes, with the learned potential PET-MAD, 2 runs (576 atoms): 317 to 387 s each on 16 vCPUs (AMD EPYC 9755).", "r²SCAN relaxation of the defect in the dipole's cell, with a search for lower electronic states, in our DFT code, 46 runs (576 atoms): 43 to 283 s each on one H100.", "relaxations with a learned potential, and not DFT, 9 runs (576 atoms): 5 to 10 s each on one shared H100.", "r²SCAN relaxation of the host after the guest has left, in the dipole's cell, with a search for lower electronic states, in our DFT code, 4 runs (576 atoms): 49 to 108 s each on one H100.", "HSE06 single point of the defect in the dipole's cell, with a search for lower electronic states, in our DFT code, 3 runs (576 atoms): 93 to 115 s each on one H100.", "HSE06 single point of the host alone in the dipole's cell, with a search for lower electronic states, in our DFT code (576 atoms): 79 s on one H200.", "r²SCAN relaxation of carriers that the clean core traps, in the dipole's cell, with a search for lower electronic states, in our DFT code, 4 runs (576 atoms): 43 to 82 s each on one H200.", "HSE06 single point of carriers that the clean core traps, in the dipole's cell, with a search for lower electronic states, in our DFT code (576 atoms): 101 s on one H100.", "HSE06 single point of carriers that the clean core traps, in the dipole's cell, with a search for lower electronic states, in our DFT code, 2 runs (576 atoms): 78 to 92 s each on one H200.", "dielectric-dependent r²SCAN hybrid single point of the defect in the dipole's cell, with a search for lower electronic states, in our DFT code (576 atoms): 118 s on one H100.", "dielectric-dependent r²SCAN hybrid single point of the host alone in the dipole's cell, with a search for lower electronic states, in our DFT code (576 atoms): 114 s on one H200.", "r²SCAN relaxation of the host alone in the perfect supercell, with a search for lower electronic states, in our DFT code (576 atoms): 35 s on one H200.", "r²SCAN relaxation of the defect in the perfect supercell, with a search for lower electronic states, in our DFT code, 12 runs (576 atoms): 42 to 150 s each on one H100.", "HSE06 single point of the defect in the perfect supercell, with a search for lower electronic states, in our DFT code, 3 runs (576 atoms): 86 to 100 s each on one H100.", "HSE06 single point of the host alone in the perfect supercell, with a search for lower electronic states, in our DFT code (576 atoms): 79 s on one H200.", "dielectric-dependent r²SCAN hybrid single point of the defect in the perfect supercell, with a search for lower electronic states, in our DFT code (576 atoms): 120 s on one H100.", "dielectric-dependent r²SCAN hybrid single point of the host alone in the perfect supercell, with a search for lower electronic states, in our DFT code (576 atoms): 112 s on one H200."]}